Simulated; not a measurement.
{"formula": "GeV3O9", "space_group": "Cc", "property": "surface energy and band edges", "of": {"face": "(1 1 1)", "terminations": ["O, with O at 0.40 Å and O at 1.56 Å beneath it as cut", "O, with O at 0.30 Å, O at 0.58 Å and O at 1.55 Å beneath it as cut"]}, "method": {"name": "r²SCAN+U (U = 1 eV on V) on a slab", "program": "dft"}, "notes": ["The cut isn't flat, but goes round some atoms.", "The cut breaks 4.4 Ge–O (1.86 to 1.91 Å) and 1.1 V–O (1.81 Å) bonds per nm², for the two new faces together.", "The slab's two sides differ, so its energy and stress are their means, and any pair of numbers is in the order of the terminations.", "In the slab's middle, the orbitals that have a U started from the crystal's own filling. Near its faces they went on from a thinner slab's, which had started from that too. The free atoms were slightly shaken. The outer ions' other fillings weren't searched, and one may lie lower.", "The slab is bare and stoichiometric. A learned potential (PET-OMat) chose its cut and starting positions, from which r²SCAN+U relaxed it, with its middle held.", "The remaining notes are on the crystal's structure and ground state.", "r²SCAN+U can choose the wrong magnetic order, or give one to a crystal that really has none.", "A U can give moments to a compound with one d electron that really has none, as it does the metal SrVO₃, and VO₂, whose ions really pair."], "caution": "Some of these results are doubtful; see the notes after them.", "values": {"mean_surface_energy_J_per_m2": null, "ionisation_energy_eV": null, "electron_affinity_eV": null}, "structure": {"cell": {"a": 13.851, "b": 6.866, "c": 9.884, "beta": 126.35}, "sites": [["Ge", "4a", 0, 0.2456, 0], ["V", "4a", 0.1199, 0.4023, 0.8116], ["V", "4a", 0.2525, 0.0196, 0.7529], ["V", "4a", 0.3738, 0.3994, 0.6811], ["O", "4a", 0.0108, 0.3586, 0.8379], ["O", "4a", 0.0848, 0.4554, 0.1475], ["O", "4a", 0.144, 0.1157, 0.0877], ["O", "4a", 0.188, 0.1707, 0.8139], ["O", "4a", 0.2508, 0.499, 0.504], ["O", "4a", 0.3257, 0.1645, 0.6955], ["O", "4a", 0.3542, 0.1287, 0.4131], ["O", "4a", 0.4156, 0.4678, 0.3511], ["O", "4a", 0.4866, 0.3719, 0.661]], "relaxed_in": "r²SCAN+U (U = 1 eV on V)", "starting_structure": "a calculated one from the Alexandria database", "slab": {"atoms": 130, "thickness_A": 20.7, "surface_cell": {"a": 7.73, "b": 12.03, "gamma": 79.5}}}, "ground_state": {"method": "r²SCAN+U", "program": "dft", "energy_above_hull_meV_per_atom": 56, "magnetic_order": "ferromagnetic", "kind_of_order_is_decided_in_this_method": false}, "notes_on_the_results": {"notes": ["Those differ slightly, which adds to the error of any difference between the runs, and can by itself fail a check.", "The slab, or the cell that it's set against, may not have kept the crystal's state of spins and orbitals, since the slab has under a quarter of that cell's gap. So its figures are unreliable, and none is given as a value.", "The remaining notes are on the crystal's structure and ground state.", "The magnetic order is undecided, since the lowest states are too close to rank with confidence."], "on_the_method": {"known_error": "None applies, since it gives no value."}}, "run_times": {"this_property": ["The learned potential PET-OMat, first guess at the structure, which DFT may not use (26 atoms): 11 s on 4 vCPUs (Intel Xeon).", "The learned potential PET-OMat, screening and relaxations of candidate slabs, 6 runs: from 1.8 min (at most 96 atoms, 1 face) to 6.8 min (at most 96 atoms, 11 faces) on 16 vCPUs, summing to 21 min.", "r²SCAN+U single point, 2 runs (130 atoms, spin-polarised, cell with vacuum): 23 min (15 k-points) and 1.8 h (32 k-points) on 32 vCPUs.", "r²SCAN+U single point, 15 runs (spin-polarised): from 43 s (26 atoms, 96 k-points) to 13 min (130 atoms, 12 k-points, cell with vacuum) on 16 vCPUs (AMD EPYC), summing to 59 min.", "r²SCAN+U single point, 3 runs (130 atoms, spin-polarised, cell with vacuum): from 8.4 min (35 k-points) to 57 min (40 k-points) on 32 vCPUs (AMD EPYC), summing to 80 min.", "r²SCAN+U relaxation in a fixed cell, 6 runs (spin-polarised): from 1.9 min (26 atoms, 108 k-points, 8 steps) to 43 min (130 atoms, 8 k-points, cell with vacuum, 21 steps) on 16 vCPUs (AMD EPYC), summing to 84 min.", "r²SCAN+U relaxation in a fixed cell (130 atoms, 15 k-points, spin-polarised, cell with vacuum, 5 steps): 11 min on 32 vCPUs (AMD EPYC).", "r²SCAN+U single point with band energies, 3 runs (spin-polarised): from 13 s (26 atoms, 3×3×3 k-mesh, bands at 1 k-point) to 10 min (130 atoms, 15 k-points, bands at 17 k-points, cell with vacuum) on 16 vCPUs (AMD EPYC), summing to 11 min.", "HSE06 single point with band energies (26 atoms, 3×3×3 k-mesh, bands at 3 k-points, spin-polarised): 92 s on 16 vCPUs (AMD EPYC).", "Together these used 167 vCPU-hours.", "These runs were for 5 cuts of its faces together."]}}